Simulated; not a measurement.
{"series": "Competing phases: rutile TiO₂ with 1 La for Ti in 8 formula units, made neutral, in the lowest arrangement found, stress-free", "what_changes": "what makes it neutral", "about": "These values are gathered from the members' own records, and the series may have further members that aren't given here. A pair of members is compared in the methods that have both. The methods disagree on it if two put it in opposite orders, each by more than any stated margin, and it's otherwise too close to tell if one is within that margin. Signs are counted likewise. A percentage is null where the mean size is within the margin. Agreement between methods doesn't show that they're right.", "quantities": [{"quantity": "the anatase phase's energy over the rutile one's, in meV per formula unit", "methods_and_checks": ["DFT in VASP at 0 K, in small ordered cells, from structures that the learned potential PET-MAD proposed. Each functional has its own relaxations, but for HSE06, which is on the r²SCAN+rVV10 structures. Of the checks against measurements that bear on such cells, r²SCAN+rVV10 passed none and missed 1, as the members' records say. A doped cell is one arrangement in one shape of cell, either of which can decide the sign of a change. Every method here puts undoped anatase, brookite and α-PbO₂-type TiO₂ below rutile, though all three are measured to lie above it."], "members": [{"member": "1 Cl for O", "note": "The anatase cell is partly rebuilt, since its framework has 3 bonds that the ideal phase lacks.", "r²SCAN+rVV10": 93.9, "PBEsol": 50.2, "LDA": 70.3, "HSE06": 41.4}, {"member": "1 F for O", "note": "The rutile cell is partly rebuilt, since its framework has 1 bond that the ideal phase lacks.", "r²SCAN+rVV10": -46.0, "PBEsol": -67.8, "LDA": -77.5, "HSE06": -73.3}, {"member": "1 P for Ti", "note": "As the cell repeats, its added La and P atoms form endless rows of sites under 4.7 Å apart. The rutile cell is partly rebuilt, since its framework has 3 bonds that the ideal phase lacks. The anatase cell ends in another form in PBEsol than in the LDA, so their values are for different structures, in which some distances differ by about 0.5 Å or more, even at one volume. From some starts the learned potential relaxed the anatase cell into another structure, which it put about 94 meV per formula unit lower, so that cell is probably only metastable. The anatase cell is partly rebuilt, since in r²SCAN+rVV10, PBEsol and the LDA its framework has 2 bonds that the ideal phase lacks.", "r²SCAN+rVV10": -22.7, "PBEsol": -48.1, "LDA": -27.9, "HSE06": -71.9}, {"member": "1 Sb for Ti", "note": "As the cell repeats, its added Sb and La atoms form endless sheets of sites under 4.7 Å apart. The rutile cell is partly rebuilt, since its framework has 2 bonds that the ideal phase lacks. The functionals end in different forms of the rutile cell, whose framework's bonds number 48 in r²SCAN+rVV10, 44 in PBEsol and 48 in the LDA.", "r²SCAN+rVV10": -9.9, "PBEsol": -53.9, "LDA": -34.3, "HSE06": -94.4}, {"member": "1 Ta for Ti", "note": "As the cell repeats, its added La and Ta atoms form endless rows of sites under 4.7 Å apart. The rutile cell ends in another form in PBEsol than in the LDA, so their values are for different structures, in which some distances differ by about 0.5 Å or more, even at one volume. The rutile cell is partly rebuilt, since in r²SCAN+rVV10, PBEsol and the LDA its framework has 1 bond that the ideal phase lacks.", "r²SCAN+rVV10": -65.2, "PBEsol": -88.1, "LDA": -96.4, "HSE06": -105.1}, {"member": "1 V for Ti", "note": "As the cell repeats, its added La and V atoms form endless rows of sites under 4.7 Å apart. The rutile cell is partly rebuilt, since its framework has 1 bond that the ideal phase lacks.", "r²SCAN+rVV10": -36.8, "PBEsol": -68.8, "LDA": -73.5, "HSE06": -83.5}, {"member": "1 interstitial H", "note": "The rutile cell is partly rebuilt, since its framework has 1 bond that the ideal phase lacks.", "r²SCAN+rVV10": -33.6, "PBEsol": -58.0, "LDA": -69.2, "HSE06": -57.1}, {"member": "1 interstitial Li", "note": "As the cell repeats, its added La and Li atoms form endless rows of sites under 4.7 Å apart. The rutile cell is partly rebuilt, since its framework has 1 bond that the ideal phase lacks.", "r²SCAN+rVV10": -28.1, "PBEsol": -51.8, "LDA": -57.8, "HSE06": -69.3}], "agreement": {"margin": 1.5, "all methods": {"on_each_member's_sign": {"agree": 8, "disagree": 0}, "on_each_pair's_order": {"agree": 18, "disagree": 9, "too_close_to_tell": 1}}, "PBEsol against r²SCAN+rVV10": {"on_each_member's_sign": {"agree": 8, "disagree": 0}, "on_each_pair's_order": {"agree": 25, "disagree": 2, "too_close_to_tell": 1}, "mean_difference": -29.7, "mean_absolute_difference_as_percent_of_the_mean_size": 70.8, "mean_absolute_difference_in_changes_between_members_as_percent_of_their_mean_size": 21.3}, "LDA against r²SCAN+rVV10": {"on_each_member's_sign": {"agree": 8, "disagree": 0}, "on_each_pair's_order": {"agree": 27, "disagree": 1}, "mean_difference": -27.2, "mean_absolute_difference_as_percent_of_the_mean_size": 64.8, "mean_absolute_difference_in_changes_between_members_as_percent_of_their_mean_size": 22.6}, "HSE06 against r²SCAN+rVV10": {"on_each_member's_sign": {"agree": 8, "disagree": 0}, "on_each_pair's_order": {"agree": 18, "disagree": 9, "too_close_to_tell": 1}, "mean_difference": -45.6, "mean_absolute_difference_as_percent_of_the_mean_size": 108.5, "mean_absolute_difference_in_changes_between_members_as_percent_of_their_mean_size": 43.7}}}, {"quantity": "the α-PbO₂-type phase's energy over the rutile one's, in meV per formula unit", "methods_and_checks": ["DFT in VASP at 0 K, in small ordered cells, from structures that the learned potential PET-MAD proposed. Each functional has its own relaxations, but for HSE06, which is on the r²SCAN+rVV10 structures. Of the checks against measurements that bear on such cells, r²SCAN+rVV10 passed none and missed 1, as the members' records say. A doped cell is one arrangement in one shape of cell, either of which can decide the sign of a change. Every method here puts undoped anatase, brookite and α-PbO₂-type TiO₂ below rutile, though all three are measured to lie above it."], "members": [{"member": "1 Cl for O", "note": "From some starts the learned potential relaxed the α-PbO₂-type cell into another structure, which it put about 16 meV per formula unit lower, so that cell is probably only metastable. The α-PbO₂-type cell is partly rebuilt, since its framework has 3 bonds that the ideal phase lacks.", "r²SCAN+rVV10": 9.0, "PBEsol": 18.7, "LDA": -9.3, "HSE06": 56.0}, {"member": "1 F for O", "note": "The rutile cell is partly rebuilt, since its framework has 1 bond that the ideal phase lacks. The α-PbO₂-type cell may be better seen as another phase, since in r²SCAN+rVV10 2 of its Ti's octahedra have twisted into trigonal prisms. The α-PbO₂-type cell is partly rebuilt, since its framework has 5 bonds that the ideal phase lacks.", "r²SCAN+rVV10": -48.6, "PBEsol": -14.4, "LDA": -74.7, "HSE06": 48.2}, {"member": "1 P for Ti", "note": "As the cell repeats, its added La and P atoms form endless rows of sites under 4.7 Å apart. The rutile cell is partly rebuilt, since its framework has 3 bonds that the ideal phase lacks. The α-PbO₂-type cell ends in a different form in each functional, so their values are for different structures, in which some distances differ by about 1.2 Å or more, even at one volume. From one start the LDA relaxed the α-PbO₂-type cell into another structure, 49 meV per formula unit lower. From some starts the learned potential relaxed the α-PbO₂-type cell into another structure, which it put about 17 meV per formula unit lower, so that cell is probably only metastable. The α-PbO₂-type cell is partly rebuilt, since in r²SCAN+rVV10 and the LDA its framework has 2 bonds that the ideal phase lacks. The α-PbO₂-type cell is partly rebuilt, since in PBEsol its framework has 3 bonds that the ideal phase lacks. HSE06's energy for the α-PbO₂-type cell isn't for the form that r²SCAN+rVV10 kept, but for another of that functional's relaxed forms, which HSE06 puts 48 meV per formula unit lower. ", "r²SCAN+rVV10": -47.8, "PBEsol": -22.0, "LDA": -57.3, "HSE06": -41.9}, {"member": "1 Sb for Ti", "note": "As the cell repeats, its added Sb and La atoms form endless sheets of sites under 4.7 Å apart. The rutile cell is partly rebuilt, since its framework has 2 bonds that the ideal phase lacks. The functionals end in different forms of the rutile cell, whose framework's bonds number 48 in r²SCAN+rVV10, 44 in PBEsol and 48 in the LDA. The α-PbO₂-type cell is partly rebuilt, since its framework has 4 bonds that the ideal phase lacks.", "r²SCAN+rVV10": -93.4, "PBEsol": -70.4, "LDA": -112.5, "HSE06": -40.8}, {"member": "1 Ta for Ti", "note": "As the cell repeats, its added La and Ta atoms form endless rows of sites under 4.7 Å apart. The rutile cell ends in another form in PBEsol than in the LDA, so their values are for different structures, in which some distances differ by about 0.5 Å or more, even at one volume. The rutile cell is partly rebuilt, since in r²SCAN+rVV10, PBEsol and the LDA its framework has 1 bond that the ideal phase lacks. The α-PbO₂-type cell is partly rebuilt, since its framework has 4 bonds that the ideal phase lacks.", "r²SCAN+rVV10": -138.7, "PBEsol": -95.2, "LDA": -173.9, "HSE06": -42.8}, {"member": "1 V for Ti", "note": "As the cell repeats, its added La and V atoms form endless rows of sites under 4.7 Å apart. The rutile cell is partly rebuilt, since its framework has 1 bond that the ideal phase lacks. The α-PbO₂-type cell is partly rebuilt, since its framework has 2 bonds that the ideal phase lacks.", "r²SCAN+rVV10": -63.8, "PBEsol": -26.9, "LDA": -79.2, "HSE06": 24.3}], "agreement": {"margin": 1.5, "all methods": {"on_each_member's_sign": {"agree": 3, "disagree": 3}, "on_each_pair's_order": {"agree": 11, "disagree": 2, "too_close_to_tell": 2}}, "PBEsol against r²SCAN+rVV10": {"on_each_member's_sign": {"agree": 6, "disagree": 0}, "on_each_pair's_order": {"agree": 14, "disagree": 0, "too_close_to_tell": 1}, "mean_difference": 28.8, "mean_absolute_difference_as_percent_of_the_mean_size": 43.1, "mean_absolute_difference_in_changes_between_members_as_percent_of_their_mean_size": 24.6}, "LDA against r²SCAN+rVV10": {"on_each_member's_sign": {"agree": 5, "disagree": 1}, "on_each_pair's_order": {"agree": 14, "disagree": 0, "too_close_to_tell": 1}, "mean_difference": -20.6, "mean_absolute_difference_as_percent_of_the_mean_size": 30.8, "mean_absolute_difference_in_changes_between_members_as_percent_of_their_mean_size": 18.1}, "HSE06 against r²SCAN+rVV10": {"on_each_member's_sign": {"agree": 4, "disagree": 2}, "on_each_pair's_order": {"agree": 11, "disagree": 1, "too_close_to_tell": 3}, "mean_difference": 64.4, "mean_absolute_difference_as_percent_of_the_mean_size": 96.3, "mean_absolute_difference_in_changes_between_members_as_percent_of_their_mean_size": 71.5}}}]}